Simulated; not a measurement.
{"formula": "PdAl2", "space_group": "Fm-3m", "property": "core-level shift in X-ray photoemission", "of": {"line": "Al 2p", "reference": "aluminium, in space group 225"}, "method": {"name": "r²SCAN without spin–orbit coupling, with a core electron lifted to the Fermi level on one atom in a supercell of 24 atoms, and the valence electrons relaxed (ΔSCF). Our own script subtracts the reference crystal's result", "program": "VASP 6.6.1", "known_error": "In our tests on 43 lines of metals it missed the measured shifts by 0.3 eV on average, and Pd's and Pt's in intermetallics were about 0.6 too high."}, "notes": ["A positive shift is a higher binding energy than the reference's. The initial-state part is from the level's depth in the ground state, and the screening part is positive where the hole is screened less well than in the reference. Satellites, vibrations and surfaces are left out.", "The level's depth is from the crystal's own cell, and the screening part from two runs of the supercell with the same settings, with the hole and without. There the hole's atom is a species of its own, and the others may have softer PAW files.", "The reference was calculated at its measured structure."], "structure": {"cell": {"a": 5.902}, "sites": [["Pd", "4a", 0, 0, 0], ["Al", "8c", 0.25, 0.25, 0.25]], "relaxed_in": "r²SCAN", "starting_structure": "a calculated one from the Materials Project"}, "values": {"binding_energy_from_the_fermi_level_eV": 72.38, "binding_energy_shift_eV": -0.32, "initial_state_part_eV": -0.39, "screening_part_eV": 0.07, "counted_from": "the Fermi level", "reference_counted_from": "the Fermi level"}, "ground_state": {"method": "r²SCAN", "program": "our DFT code", "energy_above_hull_meV_per_atom": 39, "magnetic_order": "none"}, "run_times": {"this_property": ["VASP, r²SCAN ground state with its core levels, 2 runs: 12 s (1 atom, 23×23×23 k-mesh) and 24 s (3 atoms, 16×16×16 k-mesh) on 16 vCPUs.", "VASP, r²SCAN ΔSCF core-level binding energy from a ground state and a core-hole run, 2 runs (4×4×4 k-mesh): 77 s (27 atoms) and 1.8 min (24 atoms) on 16 vCPUs (AMD EPYC).", "Together these used 59 vCPU-minutes.", "Its runs, timed or not, include those on its reference."]}}